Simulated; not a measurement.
{"formula": "Ba2CoPaO6", "space_group": "Fm-3m", "property": "effective masses", "method": {"name": "r²SCAN+U without spin–orbit coupling or phonons, as the bare bands' conductivity masses, averaged over each edge's carriers at 300 K", "program": "The DFT code and BoltzTraP2 26.3.1"}, "notes": ["The distance to the next band is the least at one k-point, among the states within 0.1 eV of the edge.", "In reality an actinide's 5f bands are much changed by spin–orbit coupling and by correlation, which are left out, so the figures for any edge that is made of them are only a rough guide.", "The remaining notes are on the crystal's structure and ground state.", "Few compounds of Pa have been made, so a missing competing phase is likelier than usual.", "In a compound of low-spin Fe, Co or Ni without moments, the gap in r²SCAN+U can be too wide as well as too narrow."], "caution": "Some of these results are doubtful; see the notes after them.", "values": {"electron_mass_mₑ": 5.8, "electron_density_of_states_mass_mₑ": 19, "effective_density_of_conduction_states_at_300_K_per_cm3": 2.1e+21, "conduction_bottom_at": "X", "distance_to_the_next_conduction_band_eV": 0.0, "hole_mass_mₑ": 4.8, "hole_density_of_states_mass_mₑ": 15, "effective_density_of_valence_states_at_300_K_per_cm3": 1.4e+21, "valence_top_at": "X", "distance_to_the_next_valence_band_eV": 0.0}, "structure": {"cell": {"a": 8.245}, "sites": [["Ba", "8c", 0.25, 0.25, 0.25], ["Co", "4a", 0, 0, 0], ["Pa", "4b", 0.5, 0.5, 0.5], ["O", "24e", 0.2375, 0, 0]], "relaxed_in": "r²SCAN+U (U = 2.3 eV on Co)", "starting_structure": "a calculated one from the Alexandria database"}, "ground_state": {"method": "r²SCAN+U", "program": "dft", "energy_above_hull_meV_per_atom": 0, "magnetic_order": "none"}, "notes_on_the_results": {"notes": ["Two bands meet at the valence top, to within 5 meV."], "on_the_method": {"known_error": "We have no test on bands as narrow as its electrons' and holes', whose masses depend strongly on the functional and the U, and whose real carriers often hop as small polarons."}}, "run_times": {"this_property": ["r²SCAN+U single point with band energies, 2 runs (10 atoms, 7×7×7 k-mesh): 13 s (bands at 20 k-points) and 24 s (bands at 120 k-points) on 4 vCPUs (Intel Xeon).", "r²SCAN+U single point with band energies, 3 runs (10 atoms, 7×7×7 k-mesh): from 13 s (bands at 189 k-points) to 15 s (bands at 320 k-points) on 16 vCPUs (Intel Xeon), summing to 42 s.", "BoltzTraP2, band interpolation and Boltzmann transport (10 atoms, 9 bands, 293 irreducible k-points): 8 s on 4 vCPUs (AMD EPYC).", "Together these used 14 vCPU-minutes."]}}